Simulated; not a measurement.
{"formula": "RuRh7Pt4", "space_group": "P-3m1", "property": "plasma frequency and Fermi velocity", "method": {"name": "r²SCAN", "program": "The DFT code and BoltzTraP2 26.3.1", "known_error": "In our tests on 28 metals, its plasma frequencies missed the measured ones by 13% in the median and were mostly too high, most of all in the magnets Fe and FeSn, at 1.7 and 2.6 times the measured."}, "notes": ["BoltzTraP2 interpolated the bands from 6389 irreducible k-points. The sums over the Fermi surface are at 300 K, without spin–orbit coupling. The plasma frequency is Drude's, unscreened. All electrons are taken to have one mean free path λ, which isn't calculated. Correlations that make electrons heavier are left out.", "These are the figures of the magnetic order that is given, and can change much with that order."], "caution": "The crystal's structure or ground state is in some doubt; see the notes after the results.", "structure": {"cell": {"a": 2.719, "c": 26.717}, "sites": [["Ru", "1a", 0, 0, 0], ["Rh", "1b", 0, 0, 0.5], ["Rh", "2c", 0, 0, 0.2512], ["Rh", "2d", "1/3", "2/3", 0.0795], ["Rh", "2d", "1/3", "2/3", 0.3309], ["Pt", "2d", "1/3", "2/3", 0.5843], ["Pt", "2d", "1/3", "2/3", 0.8343]], "relaxed_in": "r²SCAN", "starting_structure": "a calculated one from the Alexandria database"}, "values": {"plasma_frequency_eV": 7.05, "rms_fermi_velocity_1e5_m_per_s": 4.46, "resistivity_times_mean_free_path_1e-16_ohm_m2": 4.84, "lowest_plasma_frequency_eV": 5.21, "highest_plasma_frequency_eV": 7.81, "resistivity_times_mean_free_path_along_best_axis_1e-16_ohm_m2": 3.95, "resistivity_times_mean_free_path_along_worst_axis_1e-16_ohm_m2": 8.81, "spin_polarisation_of_current_percent": -4}, "ground_state": {"method": "r²SCAN", "program": "dft", "energy_above_hull_meV_per_atom": 23, "magnetic_order": "ferrimagnetic", "kind_of_order_is_decided_in_this_method": false}, "notes_on_the_results": {"notes": ["The plasma frequency is 7.81 eV in the ab plane and 5.21 along c, with a root mean square of 7.05.", "The resistivity times λ is 3.95 × 10⁻¹⁶ Ω m² in the ab plane and 8.81 along c, with a harmonic mean of 4.84.", "The mean plasma frequency is 4.90 eV for the majority spin and 5.08 eV for the minority spin, which add in squares. In these sums the two spins have 0.76 and 0.61 states per eV and atom, with root-mean-square velocities of 4.15 and 4.81 × 10⁵ m/s. With one relaxation time, the current's spin polarisation is 4%, in favour of the minority spin.", "The remaining notes are on the crystal's structure and ground state.", "The magnetic order is undecided, since the lowest states are too close to rank with confidence. DFT often gives a metal weak moments that the real one lacks, so this one's may not be real."]}, "run_times": {"this_property": ["r²SCAN single point with band energies, 47 runs (12 atoms, 648 k-points, spin-polarised): from 21 s (bands at 122 k-points) to 1.7 min (bands at 304 k-points) on 16 vCPUs, summing to 36 min.", "BoltzTraP2, band interpolation and Boltzmann transport, 5 runs (12 atoms): from 15 s (58 bands, 61 irreducible k-points) to 1.8 min (59 bands, 2,754 irreducible k-points) on 4 vCPUs (AMD EPYC), summing to 3.5 min.", "BoltzTraP2, band interpolation and Boltzmann transport (12 atoms, 60 bands, 6,389 irreducible k-points): 4.1 min on 32 vCPUs (AMD EPYC).", "Together these used 12 vCPU-hours."]}}